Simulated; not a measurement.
{"formula": "V6CrSi", "space_group": "Pm-3", "property": "magnetocrystalline anisotropy and orbital moments", "method": {"name": "r²SCAN with spin–orbit coupling, by second variation with a local stand-in for r²SCAN's exchange–correlation kernel in the spins' response", "program": "dft", "known_error": "We haven't tested its orbital moments against measurements."}, "notes": ["Orbital moments are means over a site's atoms, within atomic spheres, in second variation, and positive where parallel to the atom's spin.", "The finest k-mesh has 432 points, with 68 empty bands and a smearing of 0.1 eV.", "The remaining notes are on the crystal's structure and ground state.", "r²SCAN puts the magnetic metals Cr, Fe and Co too low in energy beside many of their compounds, so one that has been made can seem unstable, most of all where that element is among its competing phases.", "r²SCAN can give a metal moments that are too large, or that the real one lacks, and can choose the wrong order."], "values": {"anisotropy_constant_MJ_per_m3": null, "orbital_moments_μB": {"spins along a": {"V": -0.003, "Cr": -0.017}}}, "structure": {"cell": {"a": 4.692}, "sites": [["V", "6f", 0.2471, 0, 0.5], ["Cr", "1a", 0, 0, 0], ["Si", "1b", 0.5, 0.5, 0.5]], "relaxed_in": "r²SCAN", "starting_structure": "a calculated one from the Alexandria database"}, "ground_state": {"method": "r²SCAN", "program": "dft", "energy_above_hull_meV_per_atom": 24, "magnetic_order": "ferrimagnetic"}, "notes_on_the_results": {"notes": ["Spin–orbit coupling is added to the collinear state by second variation. In r²SCAN the spin moments within atomic spheres are V −0.21, Cr 1.74 μB.", "The crystal and its order are cubic, so to second order in the coupling no direction is favoured. The fourth-order constant that is left isn't calculated. In a metal it is usually some hundredths of a MJ/m³, but can be much more where an atom has a large orbital moment."]}, "run_times": {"this_property": ["r²SCAN single point with force-theorem magnetic anisotropy (8 atoms, 432 k-points, spin-polarised): 49 s on 4 vCPUs (AMD EPYC)."]}}